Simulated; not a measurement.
{"formula": "PrMn2O5", "space_group": "Pbam", "property": "Bader charges", "method": {"name": "r²SCAN+U (U = 1.7 eV on Mn), with Bader's analysis of the density", "program": "our DFT code", "known_error": "In our tests on ten compounds of lanthanides with 4f in the core, our DFT code's charge on the lanthanide was 0.03 to 0.08 e higher than VASP's, and no other element's differed by more."}, "notes": ["Sites are numbered by element in the order of the structure's list, and are given only where an element's atoms differ by 0.05 e or more.", "A Bader charge is not an oxidation state: in a salt it's usually smaller, and in an alloy it also counts how the atoms share the space.", "Our own script averages the atoms' charges, and gives any maximum of the density on a bond between two like atoms of a non-metal or metalloid to those atoms.", "The remaining notes are on the crystal's structure and ground state.", "Pr is calculated as trivalent, with its 4f electrons held in the core, so their moment and levels are left out. Its PAW file is pslibrary's, regenerated with an added f projector that was set by agreement with VASP.", "Pr's filled 4f level can really lie above the anions' bands, and narrow the gap greatly.", "In our tests on oxides, the gap in r²SCAN with a U missed measured ones by 0.5 eV on average, and was about as often too wide as too narrow.", "r²SCAN+U can choose the wrong magnetic order, or give one to a crystal that really has none."], "structure": {"cell": {"a": 7.588, "b": 8.686, "c": 5.739}, "sites": [["Pr", "4g", 0.1427, 0.3273, 0], ["Mn", "4e", 0, 0, 0.2584], ["Mn", "4h", 0.0889, 0.6489, 0.5], ["O", "4f", 0, 0.5, 0.2796], ["O", "4g", 0.1549, 0.0505, 0], ["O", "4h", 0.1513, 0.0617, 0.5], ["O", "8i", 0.0961, 0.7944, 0.251]], "relaxed_in": "r²SCAN+U (U = 1.7 eV on Mn)", "starting_structure": "a measured one from the Crystallography Open Database"}, "values": {"mean_charges_e": {"Pr": 2.27, "Mn": 1.9, "O": -1.21}, "charges_of_unlike_sites_e": {"Mn1": 1.99, "Mn2": 1.81, "O1": -1.27, "O2": -1.21, "O3": -1.13, "O4": -1.23}, "mean_basin_volumes_Å3": {"Pr": 16.2, "Mn": 8.0, "O": 12.5}}, "ground_state": {"method": "r²SCAN+U", "program": "our DFT code", "energy_above_hull_meV_per_atom": 0, "magnetic_order_without_4f_moments": "antiferromagnetic"}, "run_times": {"this_property": ["Our DFT code, r²SCAN+U single point with Bader charges (64 atoms, 60 k-points, spin-polarised): 2.8 min on 16 vCPUs (AMD EPYC)."]}}